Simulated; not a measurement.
{"formula": "CuScSnTe3", "space_group": "P2_1/m", "property": "orbital make-up of the electronic states", "method": {"name": "r²SCAN+rVV10, with Löwdin's projections of the states", "program": "our DFT code", "known_error": "In our tests on 61 crystals, our DFT code and VASP agreed within 0.05 eV on a centre and 1 point on a share nine times in ten, but another choice of orbitals often changes a share by 10 to 60% of itself, and typically moves a centre by 0.1 eV, or by 0.3 for an early metal's d and 0.7 for a metal's p."}, "notes": ["Our DFT code projects the states on free atoms' orbitals, made orthogonal by Löwdin's method, and our own script averages over energy, so counts and shares are approximate.", "A shell's centre is the mean energy of the middle 80% of its filled states, over all its element's atoms, and its marks are the means around their 10% and 90% points. Its count includes its share of the bonds, so a formally empty shell has one too.", "Energies are from the valence-band top, and states are counted down to −12 eV, or −17 for Sc 3d, Sn 5s, Sn 5p, Te 5s and Te 5p. A shell may have gaps between its marks, so its centre is a mean and needn't be a level. Weight in a distant band can pull a mark far out, and the centre too.", "The shares of the highest filled and the lowest empty state are means over any states that are degenerate with them. Those within 0.3 eV can differ, since a flatter band nearby can outweigh that state.", "The rest of the states lies in shells that aren't named, such as most elements' outer s, or in no orbital, as between the atoms. Most metals' empty p shells aren't projected on, so their neighbours' counts and shares take in part of that weight.", "The d shell of Sc is wide enough to take in part of the neighbours' states, so its weight in the filled states can be too high.", "These states are calculated without spin–orbit coupling, which would split Sn 5p and Te 5p.", "The remaining notes are on the crystal's structure and ground state.", "r²SCAN+rVV10 puts Cu's and Ag's filled d levels too high, so such a compound's gap is typically 0.6 to 1.1 eV too narrow, and can close."], "values": {"filled_shells": {"Cu 3d": {"electrons_per_atom": 9.8, "centre_eV": -2.5, "lower_mark_eV": -3.7, "upper_mark_eV": -1.3}, "Sc 3d": {"electrons_per_atom": 1.7, "centre_eV": -2.47, "lower_mark_eV": null, "upper_mark_eV": -0.9}, "Sn 5s": {"electrons_per_atom": 1.9, "centre_eV": -6.35, "lower_mark_eV": -9.0, "upper_mark_eV": -1.5}, "Sn 5p": {"electrons_per_atom": 1.8, "centre_eV": null, "lower_mark_eV": null, "upper_mark_eV": -1.6}, "Te 5s": {"electrons_per_atom": 1.8, "centre_eV": -11.4, "lower_mark_eV": -12.1, "upper_mark_eV": -8.4}, "Te 5p": {"electrons_per_atom": 4.6, "centre_eV": -2.86, "lower_mark_eV": -5.2, "upper_mark_eV": -0.9}}, "shares_within_0.3_eV_of_the_valence_band_top_percent": {"Te 5p": 62, "Cu 3d": 19, "Sc 3d": 7, "Sn 5s": 4, "Sn 5p": 4, "Te 5s": 1, "the rest": 2}, "shares_within_0.3_eV_of_the_conduction_band_bottom_percent": {"Sc 3d": 44, "Sn 5p": 32, "Te 5p": 8, "Cu 3d": 3, "Te 5s": 1, "the rest": 12}, "shares_of_the_highest_filled_state_percent": {"Te 5p": 64, "Cu 3d": 17, "Sc 3d": 8, "Sn 5s": 6, "Sn 5p": 3, "Te 5s": 1, "the rest": 2}, "shares_of_the_lowest_empty_state_percent": {"Sn 5p": 43, "Sc 3d": 32, "Te 5p": 6, "Cu 3d": 4, "Te 5s": 1, "the rest": 13}}, "structure": {"cell": {"a": 8.662, "b": 4.145, "c": 9.402, "beta": 105.02}, "sites": [["Cu", "2e", 0.0739, 0.25, 0.0756], ["Sc", "2e", 0.6778, 0.25, 0.6681], ["Sn", "2e", 0.1934, 0.25, 0.7435], ["Te", "2e", 0.0972, 0.25, 0.3642], ["Te", "2e", 0.5649, 0.25, 0.3436], ["Te", "2e", 0.7585, 0.25, 0.9845]], "relaxed_in": "r²SCAN+rVV10", "starting_structure": "a calculated one from the Alexandria database"}, "ground_state": {"method": "r²SCAN+rVV10", "program": "our DFT code", "energy_above_hull_meV_per_atom": 50, "magnetic_order": "none"}, "notes_on_the_results": {"notes": ["Part of Sn 5p lies far down, among the s bands, which pull its lower mark down to −11.2 eV, and can pull its centre too, which comes out at −4.38 eV, so neither is given as a value.", "Part of Sc 3d lies far down, among the s bands, which pull its lower mark down to −7.3 eV, so that isn't given as a value."]}, "run_times": {"this_property": ["Our DFT code, r²SCAN+rVV10 single point with density of states (12 atoms, 112 k-points, 588-point k-mesh for the density of states): 43 s on 16 vCPUs (AMD EPYC)."]}}